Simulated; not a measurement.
{"formula": "Au2InBi2", "space_group": "P6_3/mmc", "property": "orbital make-up of the electronic states", "method": {"name": "r²SCAN+rVV10, with Löwdin's projections of the states", "program": "our DFT code", "known_error": "In our tests on 61 crystals, our DFT code and VASP agreed within 0.05 eV on a centre and 1 point on a share nine times in ten, but another choice of orbitals often changes a share by 10 to 60% of itself, and typically moves a centre by 0.1 eV, or by 0.3 for an early metal's d and 0.7 for a metal's p."}, "notes": ["Our DFT code projects the states on free atoms' orbitals, made orthogonal by Löwdin's method, and our own script averages over energy, so counts and shares are approximate.", "A shell's centre is the mean energy of the middle 80% of its filled states, over all its element's atoms, and its marks are the means around their 10% and 90% points. Its count includes its share of the bonds, so a formally empty shell has one too.", "Energies are from the Fermi level, and states are counted down to −12 eV, or −17 for In 5s, In 5p, Bi 6s and Bi 6p. A shell may have gaps between its marks, so its centre is a mean and needn't be a level. Weight in a distant band can pull a mark far out, and the centre too.", "Densities of states are of both spins, and are converged to about 5%, except beside narrow peaks and in dips. Those at the Fermi level are averaged over about 0.1 eV, so beside a steep edge they take in its tail.", "The rest of the states lies in shells that aren't named, such as most elements' outer s, or in no orbital, as between the atoms. Most metals' empty p shells aren't projected on, so their neighbours' counts and shares take in part of that weight.", "These states are calculated without spin–orbit coupling, which would split Au 5d, Bi 6p and In 5p."], "structure": {"cell": {"a": 4.713, "c": 13.415}, "sites": [["Au", "4f", "1/3", "2/3", 0.1486], ["In", "2b", 0, 0, 0.25], ["Bi", "4f", "1/3", "2/3", 0.577]], "relaxed_in": "r²SCAN+rVV10", "starting_structure": "a calculated one, made by putting other elements into a structure from the Materials Project or the Crystallography Open Database and relaxing it with the learned potential PET-OMat"}, "values": {"filled_shells": {"Au 5d": {"electrons_per_atom": 9.6, "centre_eV": -4.99, "lower_mark_eV": -6.1, "upper_mark_eV": -3.5}, "In 5s": {"electrons_per_atom": 1.5, "centre_eV": -5.12, "lower_mark_eV": -7.5, "upper_mark_eV": -1.2}, "In 5p": {"electrons_per_atom": 2.0, "centre_eV": -3.38, "lower_mark_eV": null, "upper_mark_eV": -0.5}, "Bi 6s": {"electrons_per_atom": 1.9, "centre_eV": -10.95, "lower_mark_eV": -12.7, "upper_mark_eV": -3.8}, "Bi 6p": {"electrons_per_atom": 3.1, "centre_eV": -3.32, "lower_mark_eV": -6.8, "upper_mark_eV": -0.5}}, "states_at_the_fermi_level_per_eV_per_atom": 0.37, "mean_states_per_eV_per_atom_in_ranges_from_the_fermi_level": {"−1.5 to 0 eV": 0.43, "−0.3 to 0 eV": 0.43, "0 to 0.3 eV": 0.33, "0 to 1.5 eV": 0.43}, "shares_at_the_fermi_level_percent": {"Bi 6p": 50, "In 5p": 18, "Au 5d": 11, "In 5s": 7, "Bi 6s": 5, "the rest": 9}, "states_at_the_fermi_level_per_eV_per_atom_of_its_element": {"Au 5d": 0.1, "In 5s": 0.14, "In 5p": 0.33, "Bi 6s": 0.045, "Bi 6p": 0.46}}, "ground_state": {"method": "r²SCAN+rVV10", "program": "our DFT code", "energy_above_hull_meV_per_atom": 92, "magnetic_order": "none"}, "notes_on_the_results": {"notes": ["Part of In 5p lies far down, among the s bands, which pull its lower mark down to −9.2 eV, so that isn't given as a value.", "Within 1.5 eV of the Fermi level the density of states, per eV and atom and averaged over about 0.1 eV, is highest (0.56) at +1.10 eV. Within 1.5 eV of the Fermi level it is lowest (0.32) at +0.10 eV.", "The remaining notes are on the crystal's structure and ground state.", "Spin–orbit coupling takes the ground state's density of states at the Fermi level from 0.37 to 0.44 per eV per atom."]}, "run_times": {"this_property": ["Our DFT code, r²SCAN+rVV10 single point with density of states (10 atoms, 243 k-points, 1,280-point k-mesh for the density of states): 17 s on 16 vCPUs (AMD EPYC)."]}}